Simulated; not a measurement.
{"formula": "Sn2TeS3", "space_group": "C2/m", "property": "point defect", "of": {"defect": "S vacancy", "site": ["S", "8j", 0.2196, 0.2469, 0.6673]}, "method": {"name": "r²SCAN+rVV10 supercell at one k-point, searched from several starting structures in PBEsol, corrected for its size, and set against HSE06's band edges", "program": "VASP 6.6.1, with our DFT code for the band edges and the permittivity, and pydefect 0.10.1 for the correction", "known_error": "Seven anion vacancies' levels were 0.6 eV from measured ones on average; formation energies were 0.5 eV off for Schottky and Frenkel pairs, nearly all in halides, and a like calculation of neutral oxygen vacancies was 0.8 eV off."}, "notes": ["The remaining notes are on the crystal's structure and ground state.", "Without spin–orbit coupling, a narrow gap in r²SCAN+rVV10 of a compound of Sb, Te, Hg or Tl can be too wide as well as too narrow."], "caution": "Some of these results are doubtful; see the notes after them.", "values": {"host_band_gap_eV": 1.06, "stable_charges": [2, 1, 0], "further_charges_may_be_stable": true, "transition_levels": [{"charges": "+2/+1", "above_valence_band_eV": 0.68, "below_conduction_band_eV": 0.37}, {"charges": "+1/0", "above_valence_band_eV": 0.83, "below_conduction_band_eV": 0.23}], "formation_energy_with_fermi_level_at_valence_band_top_eV": {"+2": -0.39, "+1": 0.29, "0": 1.12}, "formation_energy_with_fermi_level_in_mid_gap_eV": 0.67, "growth_for_these_energies": {"favours_the_defect": "most", "chemical_potentials_from_elements_at_0_K_eV": {"S": -0.49}, "in_equilibrium_with": ["the phases into which the crystal would decompose, in its place", "elemental Te", "solid SnS₂ from the Materials Project", "solid Sn₃Te₄ from Alexandria"]}, "unpaired_electrons": {"+2": 0, "+1": 1, "0": 0}}, "structure": {"cell": {"a": 12.514, "b": 7.539, "c": 9.026, "beta": 133.59}, "sites": [["Sn", "4g", 0, 0.2456, 0], ["Sn", "4i", 0.2509, 0, 0.4963], ["Te", "4i", 0.4339, 0, 0.1658], ["S", "4i", 0.0287, 0, 0.8306], ["S", "8j", 0.2196, 0.2469, 0.6673]], "relaxed_in": "r²SCAN+rVV10", "starting_structure": "a calculated one from the Open Quantum Materials Database"}, "ground_state": {"method": "r²SCAN+rVV10", "program": "our DFT code", "energy_above_hull_meV_per_atom": 40, "magnetic_order": "none"}, "notes_on_the_results": {"notes": ["Charges from +2 to 0 were calculated, in a supercell of 48 atoms whose images lie 11.8 Å apart. There, at one mean-value k-point, away from Γ, VASP relaxed eight defect structures with PBEsol, and then, with r²SCAN+rVV10, the best at each charge that the defect held. A relaxation stops, often at its first step in the second functional, once it is predicted to gain under 4 meV more in the first or 8 meV in the second, and that gain is counted. One that runs out of steps may have up to 50 meV left. The size correction (after Kumagai and Oba) uses a static permittivity of 8 to 20 by axis. Of three sites it is on the one that is lowest at a charge of +2, by 0.01 and 0.14 eV in PBEsol. Its other charges were started only there, and on another site its levels may differ.", "Aligned by the mean electrostatic potential, HSE06's valence-band top lies 0.23 eV below r²SCAN+rVV10's, and its conduction-band bottom 0.15 eV above r²SCAN+rVV10's, whose gap is 0.67 eV with the supercell's settings. These values leave out spin–orbit coupling, which hardly changes the ground state's gap. Unless it is said below, a deep level stays put while those edges move, so its depth changes by that edge's shift.", "At a charge of +1 and 0 the electron has a wide orbital made of the band's own states, so that electron's energy is counted from the conduction-band bottom, and moves with it from r²SCAN to HSE06.", "At a charge of +2, its 3 nearest Sn (at first 2.60 Å away) move about 0.3 Å outwards. At a charge of +1, with one unpaired electron, its 3 nearest Sn (at first 2.60 Å away) move about 0.3 Å outwards. At a charge of 0, its 3 nearest Sn (at first 2.60 Å away) move about 0.3 Å outwards.", "These energies put the crystal 40 meV per atom above its competing phases of other formulas, so it is taken as level with them, which narrows the chemical potentials' range or fixes them.", "The following capture's numbers are only for information, and aren't settled, since a carrier has a wide orbital, which so small a cell confines. At a charge of +1 the defect can capture a hole from the valence-band top, which frees 0.68 eV. The atoms then move, by 1.1 amu^½ Å in mass-weighted distance, and give 0.12 eV to phonons, so the emission peaks at 0.57 eV. Of that relaxation, 0.07 eV is the correction for the cell's size, mostly for the ions' polarisation beyond it. The motion and its forces are only those within the cell. They relax too little within the cell for the phonons' energy to be told from noise, but by a classical estimate the band is 0.18 eV wide at half its height at 300 K. As it came, that energy is 28 meV, for a Huang–Rhys factor of 4.2, which is only for information. The two states' parabolas cross 0.70 eV up, which is the classical barrier to capture without light. Any error in HSE06's gap passes into these energies.", "No run was made at a negative charge, since the search stops where PBEsol shows no level of the defect's own for more electrons, so such a state isn't ruled out.", "With the Fermi level less than 0.19 eV above the valence-band top its energy is below zero, so it would form until it had pushed the Fermi level back.", "The charge +1 is stable by only 0.07 eV, which is within this method's error, so it may not be stable at all.", "The remaining notes are on the crystal's structure and ground state.", "The crystal's relaxation moved far from the starting structure.", "The crystal's relaxation began in space group P-1 with 12 atoms in the primitive cell, and ended within 0.03 Å of the higher symmetry of space group C2/m."]}, "run_times": {"this_property": ["Our DFT code, r²SCAN single point (12 atoms, 36 k-points): 10 s on 4 vCPUs (AMD EPYC).", "Our DFT code, r²SCAN single point (12 atoms, 5×5×5 k-mesh): 8 s on 16 vCPUs (AMD EPYC).", "Our DFT code, r²SCAN single point with band energies, 2 runs (12 atoms, 80 k-points): 12 s (bands at 53 k-points) and 18 s (bands at 247 k-points) on 16 vCPUs (AMD EPYC).", "Our DFT code, r²SCAN single point with band energies (12 atoms, 4×4×4 k-mesh, bands at 4 k-points): 14 s on 4 vCPUs (AMD EPYC).", "Our DFT code, HSE06 single point with band energies (12 atoms, 4×4×4 k-mesh, bands at 4 k-points): 2.6 min on 32 vCPUs (Intel Xeon).", "Our DFT code, r²SCAN DFPT Γ-point phonons, permittivity and Born charges with their ground state (12 atoms, 80 k-points, further k-points of its own for the field's response): 73 s on 16 vCPUs (AMD EPYC).", "pydefect, finite-size charge corrections, 9 runs: 2 to 3 s each on 4 vCPUs, summing to 19 s.", "Its runs, timed or not, include those on the perfect crystal, and any on an element, but not those behind its hull of competing phases."]}}